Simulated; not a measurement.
{"material": "amorphous SiO₂/largely crystalline HfO₂ with an oxide layer of 50% Al and 50% Ra", "family": "dipole layers between amorphous silica and largely crystalline hafnia", "design": {"dopant": "Ra", "codopant": "Al", "share": 50}, "added_cations_1e14_per_cm2": {"Al": 3.63, "Ra": 3.63}, "method": "Learned potentials made this structure. NEP89 quenched the two films, and PET-MAD relaxed them, and then, with every mass set to 25 u, melted the middle of the stack at 5000 K, held it at 3200 K for 4.5 ps, cooled it to 1400 K in 9 ps and then to 100 K, and relaxed it. r²SCAN at 500 eV (PAW, Γ point, dipole correction) then relaxed it for up to 12 steps, towards 0.12 eV/Å. Atoms tagged 0 stayed where the potentials put them, and those tagged 2 moved as one body. The undoped stacks' and crystalline oxides' values were calculated beforehand in the DFT code, with the same PAW files. A threshold shift is the vacuum step of a blank, which is the same stack with a layer of HfO₂, less this stack's.", "check_against_measurements": "This method missed its check: for six elements, differences between mean shifts were 0.32 V off, where 0.25 was allowed and predicting no change gives 0.44. That supports a large change's direction, and not its size. The other quantities are unchecked. Measured with Al alone, in other stacks: +40 mV for each 10¹⁴/cm² (Suarez-Segovia et al., IEEE Electron Device Letters), and +0.12 V for 0.56 nm of its oxide (Zheng et al., IEEE Transactions on Electron Devices, 2022). No measured shift was compared for Ra.", "limits": "There is no silicon channel, gate metal or fixed charge, and the layer was put at the interface by hand. The potentials have no explicit long-range electrostatics. PET-MAD's energies favour large dipoles more than r²SCAN's do, so it probably exaggerates differences between layers. The slab's free faces can set its gap. The melt's height is fixed by an assumed volume for each oxide, which the added thickness mostly repeats.", "note": "This is one small glass. Its step scatters from glass to glass by 0.6 to 1.2 V, depending on the layer, so only the mean of many is a prediction. A state's shares are as the DFT code divides it among the atoms, and another division would give other shares.", "zero_of_the_shifts": "The blank only adds HfO₂ to HfO₂, which should shift nothing, yet its vacuum step lies 0.26 ± 0.05 V from that of the stack with no layer, for an unknown cause. So the zero of these shifts is unsure by about that much, and those from the blank were mostly more negative than the measured ones.", "threshold_shift_of_all_cells_V": {"mean": -0.494, "standard_error": 0.077, "cells": 127, "mean_from_the_stack_with_no_layer": -0.227}, "r2SCAN": {"vacuum_step_hafnia_less_silica_eV": -1.482, "slab_gap_eV": 3.695, "highest_filled_state_shares": {"Si": 0.0, "O": 0.95, "Hf": 0.04, "Al": 0.0, "Ra": 0.0}, "lowest_empty_state_shares": {"Si": 0.0, "O": 0.47, "Hf": 0.52, "Al": 0.0, "Ra": 0.0}, "threshold_shift_V": -0.539, "largest_force_left_eV_per_angstrom": 0.062, "dopants": {"Al": {"effective_coordination_number": 3.92, "oxygen_bond_angstrom": 1.774, "share_of_its_oxygens_on_Si": 0.36, "share_of_its_oxygens_on_Hf": 0.5}, "Ra": {"effective_coordination_number": 5.92, "oxygen_bond_angstrom": 2.841, "share_of_its_oxygens_on_Si": 0.3, "share_of_its_oxygens_on_Hf": 0.74}}, "Si_O_Si_bridges": 44, "oxygens_on_one_Si": 8, "O_O_bonds": 0}, "structure_from_the_learned_potentials": {"cell_angstrom": [10.5, 10.5, 29.0], "elements": "Si O O Si O O Si O O O O O O O O O O O Si Si O Si O O O O Si Si O O Si O O Si Si O Si O Si Si O O O O Si Si O O O O O O O Si Si O O O Si Si Si O O Si O O O Si O O O Si O Hf Hf O Hf O O O Hf O O Hf O O O O O O Hf Hf Hf O O O O Hf O Hf Hf O O Hf Hf O O Hf O Hf Hf O Hf O Hf O Hf O O O O O Hf O O Hf O O O Hf O O O O O O O O O O O Hf O Hf O O O Al Ra Al Ra O Ra O O O Ra Al O O Al O", "tags": "110110010111001001101111011001000100010100000111100100100011011010001010111222122112212221121211222211121221122221121111221122121121211221221112111111111111111111", "positions_angstrom": [[5.449, 9.306, 13.534], [2.982, 6.712, 9.673], [6.627, 9.704, 5.252], [9.065, 2.278, 11.601], [6.527, 4.545, 12.008], [6.718, 4.893, 7.446], [4.509, 2.993, 8.159], [5.852, 3.01, 9.084], [7.6, 8.615, 7.544], [4.96, 0.947, 10.805], [8.563, 6.306, 12.011], [6.748, 9.678, 9.844], [5.556, 5.339, 5.109], [1.045, 4.351, 5.77], [4.117, 9.527, 9.588], [8.348, 3.036, 8.109], [1.243, 9.675, 5.383], [7.822, 4.815, 9.832], [9.478, 7.478, 11.273], [0.204, 8.68, 6.159], [5.323, 9.011, 11.933], [6.252, 2.931, 12.23], [3.921, 8.998, 14.16], [1.298, 8.998, 10.068], [4.457, 6.346, 7.228], [7.416, 2.166, 11.293], [1.898, 7.569, 10.615], [7.862, 9.688, 6.329], [9.864, 2.401, 6.072], [0.44, 6.808, 10.92], [4.021, 10.445, 8.269], [7.293, 3.114, 5.661], [2.915, 6.08, 5.136], [1.044, 2.226, 9.526], [3.371, 5.82, 8.291], [4.822, 3.277, 6.58], [7.117, 3.914, 8.69], [9.244, 10.058, 9.386], [1.555, 5.878, 6.025], [7.993, 4.923, 11.417], [3.652, 4.265, 8.708], [3.831, 10.454, 5.148], [1.917, 5.953, 7.606], [3.85, 1.557, 8.358], [6.113, 4.17, 6.107], [3.624, 1.653, 11.464], [9.059, 3.861, 12.127], [9.497, 8.745, 12.251], [6.692, 2.718, 13.776], [1.891, 1.73, 6.001], [5.171, 9.845, 7.287], [2.406, 2.303, 10.519], [8.015, 0.734, 6.817], [0.844, 2.901, 6.506], [5.351, 9.883, 10.594], [9.223, 9.119, 5.651], [2.683, 10.059, 7.433], [0.941, 3.118, 8.119], [0.333, 9.808, 9.082], [8.023, 8.989, 9.119], [2.395, 0.167, 5.946], [2.587, 8.024, 11.989], [3.006, 0.614, 12.512], [8.362, 2.306, 6.638], [0.992, 0.748, 8.939], [4.749, 7.971, 5.229], [0.517, 7.113, 5.768], [4.431, 6.442, 5.614], [8.579, 7.689, 9.911], [0.293, 8.938, 7.766], [10.189, 2.386, 10.429], [5.069, 9.499, 5.688], [5.29, 7.353, 16.976], [5.64, 0.68, 18.33], [7.446, 1.111, 14.903], [3.718, 9.123, 22.072], [4.836, 7.374, 22.361], [6.2, 0.371, 23.833], [2.443, 7.452, 19.948], [3.717, 5.628, 22.072], [4.833, 0.373, 22.358], [5.846, 5.425, 14.882], [9.893, 3.919, 20.236], [7.499, 9.117, 23.461], [3.718, 2.125, 22.07], [10.062, 0.107, 20.311], [8.968, 5.62, 22.072], [6.245, 2.117, 21.874], [8.643, 0.367, 23.883], [3.571, 5.5, 18.329], [9.077, 0.483, 18.727], [2.25, 9.121, 23.465], [2.477, 5.394, 20.059], [3.394, 3.875, 23.884], [8.905, 10.206, 14.839], [7.5, 1.836, 18.662], [8.643, 3.866, 23.882], [4.833, 3.876, 22.358], [8.648, 7.369, 23.889], [7.496, 2.116, 23.459], [3.962, 7.838, 18.378], [10.34, 1.651, 17.763], [8.094, 2.691, 16.011], [2.248, 2.123, 23.46], [4.786, 6.988, 15.147], [0.952, 3.874, 23.834], [8.97, 9.117, 22.072], [0.952, 8.983, 19.713], [0.772, 5.658, 18.696], [10.087, 7.369, 22.364], [10.083, 3.868, 22.359], [0.999, 9.112, 21.881], [7.498, 5.618, 23.461], [2.085, 0.155, 19.435], [7.001, 8.249, 20.105], [3.4, 7.376, 23.891], [3.074, 1.774, 19.988], [7.714, 6.726, 19.148], [6.302, 8.153, 14.287], [4.151, 2.252, 18.225], [6.246, 9.115, 21.877], [6.206, 7.369, 23.835], [1.501, 6.108, 16.625], [6.382, 0.571, 16.454], [6.202, 3.872, 23.832], [2.248, 5.624, 23.464], [1.331, 4.042, 16.603], [0.995, 2.117, 21.876], [7.272, 9.73, 18.863], [0.348, 3.5, 18.219], [6.246, 5.619, 21.876], [10.172, 9.365, 18.066], [0.996, 5.617, 21.878], [6.071, 4.051, 17.621], [3.018, 6.022, 15.293], [3.394, 0.375, 23.883], [8.967, 2.116, 22.068], [8.963, 4.456, 17.901], [0.956, 7.368, 23.84], [0.952, 0.373, 23.834], [4.772, 0.642, 20.241], [9.368, 5.707, 19.588], [5.162, 7.619, 20.084], [10.084, 0.368, 22.359], [4.363, 9.72, 17.937], [9.426, 1.187, 12.719], [4.246, 3.956, 20.285], [7.623, 3.277, 17.611], [8.546, 4.882, 14.708], [2.558, 9.445, 12.99], [8.2, 8.144, 16.38], [2.177, 7.957, 17.379], [4.314, 3.479, 15.099], [1.064, 9.797, 13.857], [4.574, 2.845, 12.189], [10.056, 7.501, 20.285], [1.702, 10.38, 16.367], [4.654, 4.035, 18.569], [10.319, 6.62, 15.869], [1.917, 3.413, 19.491], [9.901, 10.052, 13.335], [6.005, 0.276, 13.737]]}, "structure_after_r2SCAN": {"cell_angstrom": [10.5, 10.5, 29.0], "elements": "Si O O Si O O Si O O O O O O O O O O O Si Si O Si O O O O Si Si O O Si O O Si Si O Si O Si Si O O O O Si Si O O O O O O O Si Si O O O Si Si Si O O Si O O O Si O O O Si O Hf Hf O Hf O O O Hf O O Hf O O O O O O Hf Hf Hf O O O O Hf O Hf Hf O O Hf Hf O O Hf O Hf Hf O Hf O Hf O Hf O O O O O Hf O O Hf O O O Hf O O O O O O O O O O O Hf O Hf O O O Al Ra Al Ra O Ra O O O Ra Al O O Al O", "tags": "110110010111001001101111011001000100010100000111100100100011011010001010111222122112212221121211222211121221122221121111221122121121211221221112111111111111111111", "positions_angstrom": [[5.358, 9.2, 13.529], [2.974, 6.697, 9.674], [6.627, 9.704, 5.252], [9.051, 2.233, 11.617], [6.537, 4.475, 12.085], [6.718, 4.893, 7.446], [4.509, 2.993, 8.159], [5.855, 3.003, 9.073], [7.6, 8.615, 7.544], [4.947, 0.894, 10.786], [8.536, 6.262, 12.014], [6.723, 9.603, 9.863], [5.556, 5.339, 5.109], [1.045, 4.351, 5.77], [4.091, 9.494, 9.564], [8.348, 3.036, 8.109], [1.243, 9.675, 5.383], [7.792, 4.779, 9.869], [9.456, 7.412, 11.258], [0.204, 8.68, 6.159], [5.249, 8.931, 11.919], [6.226, 2.867, 12.315], [3.822, 8.947, 14.154], [1.258, 8.959, 10.074], [4.457, 6.346, 7.228], [7.39, 2.111, 11.362], [1.858, 7.522, 10.611], [7.862, 9.688, 6.329], [9.864, 2.401, 6.072], [0.414, 6.735, 10.884], [4.021, 10.445, 8.269], [7.293, 3.114, 5.661], [2.915, 6.08, 5.136], [1.022, 2.218, 9.532], [3.371, 5.82, 8.291], [4.822, 3.277, 6.58], [7.117, 3.914, 8.69], [9.218, 10.037, 9.383], [1.555, 5.878, 6.025], [7.984, 4.86, 11.455], [3.652, 4.265, 8.708], [3.831, 10.454, 5.148], [1.917, 5.953, 7.606], [3.85, 1.557, 8.358], [6.113, 4.17, 6.107], [3.61, 1.602, 11.445], [9.053, 3.806, 12.164], [9.512, 8.693, 12.206], [6.613, 2.616, 13.861], [1.891, 1.73, 6.001], [5.171, 9.845, 7.287], [2.396, 2.296, 10.512], [8.015, 0.734, 6.817], [0.844, 2.901, 6.506], [5.314, 9.82, 10.594], [9.223, 9.119, 5.651], [2.683, 10.059, 7.433], [0.941, 3.118, 8.119], [0.309, 9.794, 9.093], [8.008, 8.954, 9.129], [2.395, 0.167, 5.946], [2.518, 7.961, 12.0], [2.948, 0.536, 12.433], [8.362, 2.306, 6.638], [0.975, 0.732, 8.956], [4.749, 7.971, 5.229], [0.517, 7.113, 5.768], [4.431, 6.442, 5.614], [8.58, 7.641, 9.882], [0.293, 8.938, 7.766], [10.16, 2.38, 10.421], [5.069, 9.499, 5.688], [5.222, 7.091, 16.943], [5.711, 0.381, 18.365], [7.384, 0.96, 14.921], [3.847, 8.802, 22.118], [4.964, 7.054, 22.407], [6.329, 0.051, 23.879], [2.581, 7.104, 20.101], [3.845, 5.307, 22.118], [4.962, 0.053, 22.404], [5.511, 5.242, 14.751], [10.019, 3.61, 20.308], [7.628, 8.796, 23.508], [3.847, 1.805, 22.116], [10.13, -0.22, 20.351], [9.097, 5.3, 22.119], [6.373, 1.797, 21.921], [8.772, 0.047, 23.929], [3.686, 5.217, 18.422], [9.193, 0.205, 18.759], [2.379, 8.801, 23.511], [2.574, 5.086, 20.121], [3.523, 3.555, 23.931], [8.818, 10.073, 14.772], [7.572, 1.534, 18.678], [8.772, 3.545, 23.928], [4.962, 3.556, 22.404], [8.777, 7.049, 23.935], [7.624, 1.796, 23.505], [4.028, 7.53, 18.472], [10.476, 1.376, 17.811], [8.152, 2.455, 16.038], [2.376, 1.803, 23.506], [4.637, 6.874, 15.11], [1.08, 3.553, 23.88], [9.099, 8.796, 22.118], [1.053, 8.63, 19.646], [0.833, 5.373, 18.797], [10.216, 7.048, 22.41], [10.212, 3.548, 22.405], [1.128, 8.792, 21.927], [7.627, 5.297, 23.508], [2.16, -0.154, 19.507], [7.144, 7.977, 20.143], [3.528, 7.055, 23.937], [3.158, 1.466, 20.04], [7.817, 6.462, 19.171], [6.176, 8.018, 14.27], [4.229, 1.95, 18.265], [6.375, 8.795, 21.923], [6.335, 7.049, 23.881], [1.356, 5.968, 16.738], [6.401, 0.286, 16.476], [6.33, 3.551, 23.879], [2.376, 5.304, 23.51], [1.382, 3.895, 16.642], [1.123, 1.797, 21.923], [7.341, 9.445, 18.89], [0.434, 3.236, 18.248], [6.374, 5.298, 21.922], [10.189, 9.104, 18.056], [1.125, 5.297, 21.925], [6.154, 3.786, 17.656], [2.808, 6.095, 15.37], [3.523, 0.054, 23.929], [9.096, 1.796, 22.115], [9.03, 4.123, 18.016], [1.085, 7.048, 23.886], [1.081, 0.053, 23.88], [4.865, 0.341, 20.29], [9.431, 5.389, 19.662], [5.301, 7.348, 20.103], [10.213, 0.047, 22.405], [4.423, 9.41, 18.015], [9.461, 1.121, 12.687], [4.363, 3.62, 20.339], [7.689, 2.98, 17.648], [8.204, 4.748, 14.766], [2.478, 9.4, 12.982], [8.042, 8.057, 16.41], [2.054, 7.763, 17.751], [3.948, 3.366, 15.109], [1.021, 9.754, 13.883], [4.547, 2.774, 12.205], [10.153, 7.196, 20.337], [1.771, 10.119, 16.448], [4.749, 3.73, 18.618], [10.162, 6.409, 16.032], [2.014, 3.101, 19.506], [9.87, 9.989, 13.331], [5.927, 0.162, 13.732]]}, "run_times": ["melt and quench of 2 cells with the learned potential PET-MAD, 64 runs (162 atoms): 1,942 to 4,843 s each on 4 vCPUs (AMD EPYC, Intel Xeon).", "r²SCAN relaxation, 128 runs (162 atoms): 213 to 3,487 s each on 16 vCPUs (AMD EPYC, Intel Xeon).", "HSE06 single point, 4 runs (162 atoms): 489 to 642 s each on 16 vCPUs (AMD EPYC)."]}